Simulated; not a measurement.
{"formula": "BaPdSnSi2", "space_group": "I4mm", "property": "Mössbauer parameters", "of": {"nucleus": "119Sn"}, "method": {"name": "r²SCAN", "program": "dft", "known_error": "In our tests its isomer shifts missed 27 measured ones by 0.12 mm/s on average, and its splittings were typically a quarter off, and too large for tin(II)."}, "notes": ["The parameters are for atoms at rest. Velocities are for the γ ray of 23.87 keV. The splitting has the sign of eQVzz, for the excited level's tabulated quadrupole moment Q of −132 mb (Stone, IAEA, INDC(NDS)-0833, 2021).", "The isomer shift is against CaSnO₃ or SnO₂, from the density at the nucleus by a straight line that is fitted to the measured shifts of 27 sites. How well it ranks similar crystals hasn't been tested.", "Spin–orbit coupling is left out, which can move the gradients at and beside Sn. In our tests it moved some heavy elements' by next to nothing, and Bi's in Bi₂Se₃ by over half."], "values": {"sites": {"Sn": {"isomer_shift_mm_per_s": 2.05, "quadrupole_splitting_mm_per_s": 0.49, "Vzz_1e21_V_per_m2": -5.89, "asymmetry": 0, "Vzz_axis": "along c (towards a neighbouring Pd)"}}}, "structure": {"cell": {"a": 4.613, "c": 10.588}, "sites": [["Ba", "2a", 0, 0, 0], ["Pd", "2a", 0, 0, 0.3427], ["Sn", "2a", 0, 0, 0.6084], ["Si", "4b", 0, 0.5, 0.2558]], "relaxed_in": "r²SCAN", "starting_structure": "a calculated one from the Open Quantum Materials Database"}, "ground_state": {"method": "r²SCAN", "program": "dft", "energy_above_hull_meV_per_atom": 94, "magnetic_order": "none"}, "notes_on_the_results": {"notes": ["By Löwdin's projections, Sn's valence shell holds 1.33 s and 2.61 p electrons, of which the p orbital along the axis of Vzz holds 0.95 electrons, and the two across it 0.83 each on average. These counts move charge from anions to cations, so they compare only between sites with like neighbours, and to about 0.03 electron. In our tests an imbalance of under 0.2 electron followed the gradient poorly. In a few test crystals an s electron was worth about +3.6 mm/s of shift, and a p electron −0.4."]}, "run_times": {"this_property": ["r²SCAN single point with electric field gradients (5 atoms, 3,888 k-points): 12 s on 16 vCPUs (AMD EPYC).", "r²SCAN single point with electric field gradients (5 atoms, 1,600 k-points): 22 s on 4 vCPUs (AMD EPYC).", "r²SCAN single point (5 atoms, 864 k-points): 19 s on 4 vCPUs (AMD EPYC).", "Together these used 5.9 vCPU-minutes."]}}